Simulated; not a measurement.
{"formula": "AuInSn", "space_group": "P-1", "property": "Mössbauer parameters", "of": {"nucleus": "119Sn"}, "method": {"name": "r²SCAN", "program": "dft", "known_error": "In our tests its isomer shifts missed 27 measured ones by 0.12 mm/s on average, and its splittings were typically a quarter off, and too large for tin(II)."}, "notes": ["The parameters are for atoms at rest. Velocities are for the γ ray of 23.87 keV. The splitting has the sign of eQVzz, for the excited level's tabulated quadrupole moment Q of −132 mb (Stone, IAEA, INDC(NDS)-0833, 2021).", "The isomer shift is against CaSnO₃ or SnO₂, from the density at the nucleus by a straight line that is fitted to the measured shifts of 27 sites. How well it ranks similar crystals hasn't been tested.", "Spin–orbit coupling is left out, which can move the gradients at and beside Au, In and Sn. In our tests it moved some heavy elements' by next to nothing, and Bi's in Bi₂Se₃ by over half.", "Where the asymmetry is near 1, the signs and Vzz's axis say little.", "The remaining notes are on the crystal's structure and ground state.", "r²SCAN puts grey tin, the reference for Sn, about 0.1 eV per atom too far below white tin, the metal (against the real difference in Mehl et al., arXiv:2010.07168). So a metal's formation energy can be about 0.1 eV too high for each Sn atom, as our fit to measured intermetallics also finds, with a wide scatter. That changes its energy above the hull only where elemental Sn is a competing phase."], "caution": "The crystal's structure or ground state is in some doubt; see the notes after the results.", "values": {"sites": {"Sn": {"isomer_shift_mm_per_s": 2.44, "quadrupole_splitting_mm_per_s": 0.32, "Vzz_1e21_V_per_m2": 3.31, "asymmetry": 0.99}}}, "structure": {"cell": {"a": 4.362, "b": 5.325, "c": 7.022, "alpha": 78.22, "beta": 72.57, "gamma": 67.37}, "sites": [["Au", "2i", 0.1513, 0.3824, 0.3126], ["In", "2i", 0.4061, 0.7998, 0.3843], ["Sn", "2i", 0.1777, 0.7242, 0.9325]], "relaxed_in": "r²SCAN", "starting_structure": "a calculated one from the Alexandria database"}, "ground_state": {"method": "r²SCAN", "program": "dft", "energy_above_hull_meV_per_atom": 85, "magnetic_order": "none"}, "notes_on_the_results": {"notes": ["At Sn the asymmetry is so near 1 that the quadrupole splitting and Vzz have no sign.", "By Löwdin's projections, Sn's valence shell holds 1.57 s and 2.54 p electrons, of which the p orbital along the axis of Vzz holds 0.87 electrons, and the two across it 0.83 each on average. These counts move charge from anions to cations, so they compare only between sites with like neighbours, and to about 0.03 electron. In our tests an imbalance of under 0.2 electron followed the gradient poorly. In a few test crystals an s electron was worth about +3.6 mm/s of shift, and a p electron −0.4.", "The remaining notes are on the crystal's structure and ground state.", "Started from a learned potential's guess instead, DFT relaxes the crystal into another form, with space group P-1 and 25.35 Å³ per atom, which is 37 meV per atom lower.", "Another structure of this formula, one from Alexandria in space group P4_2/mmc, lies 66 meV per atom below the crystal."]}, "run_times": {"this_property": ["r²SCAN single point with electric field gradients, 2 runs (6 atoms): 45 s (1,440 k-points) and 49 s (2,964 k-points) on 16 vCPUs (Intel Xeon).", "r²SCAN single point (6 atoms, 720 k-points): 27 s on 16 vCPUs (Intel Xeon).", "Together these used 32 vCPU-minutes."]}}